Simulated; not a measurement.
{"formula": "Ca0.875La0.125VO3", "space_group": "Pnma", "property": "random alloy", "of": {"alloy": "Ca1-xLaxVO3", "x": 0.125}, "method": {"name": "r²SCAN+U (U = 1 eV on V) on a special quasirandom cell of 80 atoms, at 0 K and without the entropy of mixing", "program": "The DFT code, and icet 4.0 for the arrangement", "known_error": "We have no test on such alloys, and in our tests on eight alloys of two metals, the mixing energy missed the measured or fitted one by 17 meV per atom on average, and by 48 in Cu–Au."}, "notes": ["In our tests two codes' mixing energies differed by up to 1.3 meV per atom, which here would be 0.06 eV in the interaction parameter.", "r²SCAN+U can choose the wrong magnetic order for an end member, or give one to a crystal that really has none.", "The cell holds only 2 La atoms, so it is a rough stand-in for a random alloy.", "The formation energy is relative to fcc Ca, double hcp La, V's fitted energy and O₂'s fitted energy."], "caution": "Some of these results are doubtful; see the notes after them.", "structure": {"cell": {"a": 5.329, "b": 7.709, "c": 5.322}, "sites": [[{"Ca": 0.875, "La": 0.125}, "4c", 0.0323, 0.25, 0.4965], ["V", "4a", 0, 0, 0], ["O", "4c", 0.4844, 0.25, 0.565], ["O", "8d", 0.219, 0.5322, 0.704]], "relaxed_in": "r²SCAN+U", "starting_structure": "one between the relaxed CaVO3 and LaVO3, both begun in the structure of CaVO3, which is a calculated one from the Materials Project"}, "values": {"mixing_energy_meV_per_atom": -7.5, "interaction_parameter_eV_per_shared_site": -0.343, "formation_energy_eV_per_atom": -2.991, "net_spin_moment_μB_per_atom": 0.0, "mean_sizes_of_spin_moments_in_atomic_spheres_μB": {"V": 0.85}, "density_g_per_cm3": 4.6, "volume_Å3_per_atom": 10.93, "volume_above_vegards_law_percent": 0.0}, "ground_state": {"method": "r²SCAN+U", "program": "dft", "energy_above_hull_meV_per_atom": 0}, "notes_on_the_results": {"notes": ["The cell has no gap in r²SCAN+U, so HSE06 wasn't run.", "Among measured and predicted phases the hull is of CaVO3 (P2_1/c) and Ca3LaV4O12 (P1), and lies 7 meV per atom below the end members in this structure, from which the mixing energy is taken. The alloy lies below that hull.", "The mixing energy takes the end members on the cell's own k-points, and would be −7.5 meV per atom with them on their usual meshes. In our tests on small cells of metals, the k-points left errors of up to 4 meV per atom in the mixing energy.", "The cell's spins were started in the antiferromagnetic order that was found for CaVO3, with its ions' orbitals filled as in the end members. No other start was tried, so a lower state may exist, and a real alloy's spins may be disordered. The mixing energy is taken from each end member's own lowest state, which for LaVO3 is antiferromagnetic.", "The cell comes out as a metal with its U, which suits insulators: a U favours moments, and an order of charges or orbitals that would open a gap can be missed.", "A U can give moments to a compound with one d electron that really has none, as it does the metal SrVO₃, and VO₂, whose ions really pair. An end member here has similarly small moments, so the alloy's values may share that doubt.", "The structure is the supercell's average, in CaVO3's symmetry, and the atoms lie up to 0.09 Å from its sites. A learned potential took the relaxation's first steps, and DFT finished it."]}, "run_times": {"this_property": ["r²SCAN+U single point, 15 runs (20 atoms): from 11 s (36 k-points, light settings) to 48 s (24 k-points, spin-polarised, light settings) on 4 vCPUs (AMD EPYC), summing to 6.3 min.", "r²SCAN+U single point, 42 runs (spin-polarised): from 10 s (20 atoms, 192 k-points, light settings) to 5.7 min (80 atoms, 48 k-points) on 16 vCPUs, summing to 24 min.", "r²SCAN+U single point (80 atoms, 5×5×5 k-mesh, spin-polarised): 11 min on 32 vCPUs (AMD EPYC).", "r²SCAN+U search for the lowest filling of the orbitals, 5 runs (20 atoms, spin-polarised, light settings): from 15 s to 8.1 min (both of those: 18 k-points) on 4 vCPUs (AMD EPYC), summing to 20 min.", "r²SCAN+U relaxation, 10 runs (spin-polarised): from 18 s (20 atoms, 96 k-points, 10 steps) to 4.6 min (80 atoms, 3×3×3 k-mesh, 3 steps) on 16 vCPUs, summing to 15 min.", "r²SCAN+U single point with band energies, 6 runs (20 atoms, spin-polarised): from 16 s (200 k-points, bands at 10 k-points) to 41 s (150 k-points, bands at 144 k-points) on 16 vCPUs (AMD EPYC), summing to 3.0 min.", "The learned potential PET-OMat, first guess at the structure, which DFT may not use (20 atoms): 9 s on 4 vCPUs (AMD EPYC).", "The learned potential PET-OMat, relaxations of the shaken end members, with the choice of their supercell (80 atoms): 37 s on 4 vCPUs (AMD EPYC).", "icet and the learned potential PET-OMat, search for a special quasirandom structure, and its relaxation to start DFT from (80 atoms): 40 s on 4 vCPUs (AMD EPYC).", "r²SCAN+U relaxation, unconverged (80 atoms, 3×3×3 k-mesh, spin-polarised, 6 steps): 8.3 min on 16 vCPUs (AMD EPYC).", "Together these used 21 vCPU-hours.", "Its runs, timed or not, include those on its pure end members."]}}